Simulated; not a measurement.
{"defect": "a vacancy of O", "passivant": "2 H", "place": "2.8 Å into the amorphous SiO₂ from interface 1, the upper (001) face of Si₀.₇₅Ge₀.₂₅ under SiO₂", "stack": "HfO₂/SiO₂ on Si₀.₇₅Ge₀.₂₅(001)", "series": ["2 H at the O vacancy of amorphous SiO₂ in a stack of HfO₂/SiO₂ on Si₀.₇₅Ge₀.₂₅(001), by its depth at interface 1, the upper (001) face of Si₀.₇₅Ge₀.₂₅ under SiO₂"], "model": "The clean cell has 289 atoms and is 10.9 × 10.9 Å in the plane. It repeats 16 Å of Si₀.₇₅Ge₀.₂₅, 6 Å of amorphous SiO₂, 10 Å of amorphous HfO₂ and 6 Å of amorphous SiO₂, with no vacuum. The cell is a periodic stack of 16 Å of Si₀.₇₅Ge₀.₂₅(001), at Si's r²SCAN lattice in the plane, and 10 Å of amorphous HfO₂, of about 9.5 g/cm³, with 6 Å of amorphous SiO₂ between them on each side. The alloy is ordered, and its outermost plane on each face is all Si. The channel's two faces have 24 Si–O and 4 Si–H bonds, and 2 Si–Si between their own atoms. The film has just enough oxygen to close every shell. The learned potentials NEP89 and PET-MAD melted the film and cooled it over about 160 ps, with restraints that kept the faces' chosen bonds, the layers and a small dipole, and kept it from crystallising. It was chosen from several such quenches for a clean gap and a weak field in the channel, in r²SCAN, as HfO₂/SiO₂ on Si(001), whose elements were then changed. r²SCAN made and undid 12 defects in it, to let it settle, and relaxed its atoms and its period. A real interface has many local structures, and this is only one model.", "method": "Plane-wave PAW DFT in our DFT code, with waves that fade out about a cutoff of 510 eV and end at 561, the one k-point (¼, ¼, ¼) and 0.01 eV of Gaussian smearing. The meta-GGA r²SCAN and the screened hybrid HSE06 each relaxed all the atoms, at a fixed lattice. The learned potential PET-MAD, which knows no charge, relaxed 48 starts of the bare defect and 54 with the passivant, and proposed their forms. Rough neutral single points, and then the relaxed states' orbitals, suggested which charges could be stable with the Fermi level between about -1.6 and 2.5 eV on HSE06's scale below. No charge past ±4 was tried, nor past ±2 in a cell that differs from the clean one only by an O atom or an added H. r²SCAN relaxed the likeliest forms, and any that were built by rule, with the charge +2 or 0 when bare and +2 or 0 with the passivant. In each charge that the bare defect or the passivated one held, it also relaxed any new form among the lowest two that another learned potential found from those forms and 32 or more distortions. For the bare and the passivated defect that search had two rounds, whose starts and forms are counted together, repeats included. The second had more and other distortions, and handed up to twice as many forms to r²SCAN. HSE06 relaxed the lowest of them, and further starts. Each charge's lowest state was then solved again with a free spin and a search for lower electronic states. A charge counts only if it stays at the defect, and its periodic images are removed by this study's own solution of Komsa and Pasquarello's model for layered dielectrics. The single points are only of the charges that HSE06 holds. So small a cell can't show a shallow level. A layer's band edges are calculated apart, in the same functional on a k-mesh, and lined up by the potential at its inner atoms. They are the bulk material's, and lack a thin layer's confinement, though a monolayer's are those of the lone sheet. A crystal's have r²SCAN's shift from spin–orbit coupling, which nothing else has, and a glass's lie in the tails of its bands. No energy has vibrations or temperature.", "known_errors": "Against 10 measured activation energies of H₂'s reaction with dangling bonds and of the H's loss, with zero-point terms, HSE06 was 0.35 eV off on average (16% of their size). That missed our marks, but beat predicting no change between like cases. The others' mean misses were: HISS 0.36 eV (17%), r²SCAN 0.39 eV (18%). At the Si and Ge of a channel, its barriers counted from H₂ in the gas were on average 0.33 eV too low (21%), and its energies to free an H atom 0.48 eV too high (18%). Some of the measured barriers count from H₂ dissolved in the oxide, which could move that first error by 0.1 eV (6%) either way. Those are all in Si, SiGe, SiC or SiO₂, and no other material's, passivant's or step's energy was checked. r²SCAN's anharmonic X–H stretches were on average 2.6% from 12 measured ones, some of them on free surfaces. That failed our check, as it did no better between like cases than predicting no change. Against 10 measured levels of dangling bonds at Si and SiC under SiO₂, HSE06 was 0.58 eV off on average (28% of the gap). That failed our check, as it did no better between like cases than predicting no change. On Si its +1/0 levels were on average 0.31 eV too low (28%), and its 0/−1 levels 0.13 eV too high (12%). On SiC those of a C adatom over a second-layer C, which may not be the measured centre, were 2.01 eV too high (62%). Against 46 measured levels of main-group defects in bulk crystals, placed in the middle of such stacks' channels, HSE06 gave a value for 43, and was 0.13 eV off on average (7% of the gap). That missed our marks, but beat predicting no change between like cases. Against 24 measured levels of transition metals placed likewise, HSE06 was 0.18 eV off on average (13% of the gap). That passed our check. Against 9 measured levels in insulators, which are less surely assigned, HSE06 gave a value for 7, and was 0.54 eV off on average (8% of the insulator's calculated gap), mostly too low. That missed our marks, but beat predicting no change between like cases. Against 36 measured valence offsets at insulators, HSE06 was 0.73 eV off on average (36% of their size), mostly too low. That missed our marks, but beat predicting no change between like cases. HSE06's isotropic hyperfine couplings were a median of 22% from 9 measured ones. That missed our marks, but beat predicting no change between like cases. This stack's HSE06 barrier for holes from amorphous HfO₂ into amorphous SiO₂, as a mean over its interfaces, is 0.54 eV (53%) under the median of 2 laboratories' measurements. A 4×4 k-mesh moved r²SCAN's formation energies of seven defects by up to 0.03 eV (about 1%) in a stack on Si that is 12 Å wide, and a Si vacancy's by 0.18 eV (about 5%) in one of 11 Å. The search for forms had one round unless the method says two, and it can miss a lower one, above all in a glass. After one round, a harder search put some charge over 0.1 eV lower in r²SCAN in 18 of 70 random defects, by 0.55 eV on average (19% of those formation energies) and up to 1.3. After two, a third round did so in 8 of 50 others, by 0.47 eV on average (23% of those formation energies) and up to 1.0. A state with fewer than two unpaired electrons had our DFT code's light search for lower electronic states, and its standard one lowered none of 180 such states. In 139 defects, VASP's r²SCAN levels on the same structures differed by 0.02 eV on average (0.8% of the first layer's HSE06 gap). In 73 cases drawn at random, a wider search from another seed found a passivated form over 0.1 eV lower in r²SCAN for 21, by up to 3.44 eV (74% of its binding energy). In 69 cases, VASP's r²SCAN binding energy on the same structures differed by 0.03 eV on average (0.5%).", "notes": ["The lone interstitial: In HSE06's charge −1 it brings the new bonds Hf140–H290 and Hf239–O286. In HSE06's charge 0 the defect's rebonding has left Si82 short of a bond, about 5 Å away and 1.9 Å into the Si₀.₇₅Ge₀.₂₅ from interface 1, the upper (001) face of Si₀.₇₅Ge₀.₂₅ under SiO₂. In charge 0 an unpaired electron is centred there. A carrier on such an atom counts as staying at the defect, but the place given and the model of the images don't follow it there. ", "Bare: Other charges were tried only in r²SCAN, which gave none that HSE06 took up. This cell can't show a shallow level.", "Bare: The defect may have further levels in its own layer's wider gap, since a charge whose orbital lies in the bands of Si₀.₇₅Ge₀.₂₅ can't be kept on it here.", "With the passivant: Other charges were tried only in r²SCAN, which gave none that HSE06 took up. This cell can't show a shallow level.", "With the passivant: The defect may have further levels in its own layer's wider gap, since a charge whose orbital lies in the bands of Si₀.₇₅Ge₀.₂₅ can't be kept on it here.", "The interstitial H that some binding energies count from isn't at the named place in every charge. In HSE06 its charge −1 lies 2.8 Å into the amorphous SiO₂."], "conventions": "Edges, levels and orbitals count from each functional's own valence edge of Si₀.₇₅Ge₀.₂₅, where that layer comes nearest to the bare defect, though a lone interstitial inside that layer counts from the edge at its own place. A built-in field makes that edge vary with depth, which moves any energy that changes the charge. A binding energy is what it takes to remove the passivant, and a reaction energy is negative where passivation gives energy off. An energy at an edge or at mid-gap has the Fermi level there in Si₀.₇₅Ge₀.₂₅, and each defect in its lowest held charge. Atoms keep their numbers in the clean stack, added ones follow those, and z runs across the layers. Each near atom is at its periodic image nearest the defect, so a bond may cross the cell's edge. An IAO charge is an atom's charge in our DFT code's intrinsic atomic orbitals.", "band_edges_eV": {"HSE06": {"Si₀.₇₅Ge₀.₂₅": {"valence": 0.0, "conduction": 0.91}, "amorphous SiO₂": {"valence": -4.01, "conduction": 3.46}, "amorphous HfO₂": {"valence": -3.45, "conduction": 2.1}}, "HISS": {"Si₀.₇₅Ge₀.₂₅": {"valence": 0.0, "conduction": 1.17}, "amorphous SiO₂": {"valence": -4.54, "conduction": 4.01}, "amorphous HfO₂": {"valence": -3.9, "conduction": 2.45}}, "TASK": {"Si₀.₇₅Ge₀.₂₅": {"valence": 0.0, "conduction": 0.84}, "amorphous SiO₂": {"valence": -3.78, "conduction": 4.72}, "amorphous HfO₂": {"valence": -3.18, "conduction": 2.13}}, "r²SCAN": {"Si₀.₇₅Ge₀.₂₅": {"valence": 0.0, "conduction": 0.57}, "amorphous SiO₂": {"valence": -3.4, "conduction": 2.96}, "amorphous HfO₂": {"valence": -2.92, "conduction": 1.53}}, "G₀W₀ from HSE06, in the bulk crystal, on HSE06's scale, with no like correction to the defect's levels": {"known_error": "G₀W₀'s edges aren't shown to be better than the hybrids'. It has no vertex terms or vibrations, its gap of Si is 1.41 eV, or 26% over the 1.12 measured at room temperature, and a start from r²SCAN made seven crystals' gaps 6 to 15% narrower.", "Si₀.₇₅Ge₀.₂₅": {"valence": -0.55, "conduction": 0.63}}}, "binding_energy_eV": {"against 2 free H atoms": {"with both in charge 0": {"HSE06": 6.88, "HISS": 7.08, "r²SCAN": 7.01}, "at the valence edge": {"HSE06": 6.88, "HISS": 7.08, "r²SCAN": 7.01}, "at mid-gap": {"HSE06": 6.88, "HISS": 7.08, "r²SCAN": 7.01}, "at the conduction edge": {"HSE06": 6.88, "HISS": 7.08, "r²SCAN": 7.01}}, "against 2 separate atoms of interstitial H, as found at one place 1.2 Å into the amorphous SiO₂": {"at the valence edge, where HSE06 gives that the charge −1": {"HSE06": 3.15, "r²SCAN": 2.58}, "at mid-gap, where HSE06 gives that the charge −1": {"HSE06": 2.23, "r²SCAN": 2.01}, "at the conduction edge, where HSE06 gives that the charge −1": {"HSE06": 1.32, "r²SCAN": 1.44}}}, "reaction_energy_at_mid-gap_eV": {"exchanging atoms with H₂ molecules": {"HSE06": -2.35, "HISS": -2.56, "r²SCAN": -2.34}}, "effect on the gap of Si₀.₇₅Ge₀.₂₅": {"bare, it is neutral across the gap; with the passivant, it is neutral across the gap": ["HSE06", "HISS", "r²SCAN"]}, "lowest_held_charges_as_the_Fermi_level_rises_through_that_gap": {"bare": {"HSE06": ["0"], "HISS": ["0"], "TASK": ["0"], "r²SCAN": ["0"]}, "passivated": {"HSE06": ["0"], "HISS": ["0"], "r²SCAN": ["0"]}}, "charge_transition_levels_eV": {"bare": "No deep level was found.", "passivated": "No deep level was found."}, "agreement_of_the_functionals": {"spread_of_the_binding_energy_at_mid-gap": "0.20 eV, or 3% of HSE06's binding energy", "all_give_the_reaction_with_the_elements_one_sign": true, "all_give_one_effect_on_the_gap": true}, "bare_at_mid-gap_in_HSE06": [{"charge": "0", "net_spin_moment_mu_B": 0, "atoms": [{"atom": "Si251", "bonds_angstrom": {"O289": 1.618, "O105": 1.63, "O220": 1.648}, "bond_angles_degrees": [100.4, 103.2, 107.3], "iao_charge": 1.38, "iao_charge_in_the_clean_stack": 1.84}, {"atom": "Si217", "bonds_angstrom": {"O221": 1.614, "O129": 1.645, "O272": 1.682}, "bond_angles_degrees": [101.8, 105.3, 110.2], "iao_charge": 1.38, "iao_charge_in_the_clean_stack": 1.82}], "distances_across_the_defect_angstrom": {"Si251–Si217": 2.69}, "largest_move_of_a_host_atom_angstrom": {"within 5 Å": 0.37, "beyond": 0.13}, "included_correction_for_periodic_images_eV": 0.0}], "passivated_in_HSE06": [{"charge": "0", "net_spin_moment_mu_B": 0, "atoms": [{"atom": "H290", "bonds_angstrom": {"Si251": 1.467}, "iao_charge": -0.19}, {"atom": "H291", "bonds_angstrom": {"Si217": 1.465}, "iao_charge": -0.18}, {"atom": "Si251", "bonds_angstrom": {"H290": 1.467, "O289": 1.605, "O220": 1.62, "O105": 1.62}, "bond_angles_degrees": [105.7, 107.1, 108.7, 110.6, 112.0, 112.7], "iao_charge": 1.57, "iao_charge_in_the_clean_stack": 1.84}, {"atom": "Si217", "bonds_angstrom": {"H291": 1.465, "O221": 1.605, "O272": 1.628, "O129": 1.64}, "bond_angles_degrees": [105.9, 108.3, 108.7, 109.5, 111.5, 112.9], "iao_charge": 1.56, "iao_charge_in_the_clean_stack": 1.82}], "distances_across_the_defect_angstrom": {"Si251–Si217": 4.89}, "new_bonds_angstrom": {"Si217–H291": 1.47, "Si251–H290": 1.47}, "largest_move_of_a_host_atom_angstrom": {"within 5 Å": 1.29, "beyond": 0.1}, "included_correction_for_periodic_images_eV": 0.0, "near_atoms_angstrom": {"O221": [0.73, 0.22, 1.36], "Si217": [1.42, 0.9, 0.08], "O129": [0.22, 1.67, -0.72], "H290": [-1.65, -0.9, -0.15], "O272": [2.13, -0.27, -0.8], "H291": [2.44, 1.87, 0.48], "O97": [-0.22, -0.27, -3.16], "O190": [-2.19, 0.01, 2.37], "Si251": [-2.52, -1.84, -0.86], "Si175": [-0.22, 3.23, -0.61], "H102": [1.65, 1.47, -2.66], "O105": [-1.83, -2.21, -2.28], "O169": [-3.83, 0.88, 0.37], "Si282": [-3.6, 0.65, 1.95], "O289": [-2.82, -3.13, 0.04], "O205": [1.15, 4.08, -0.55], "O220": [-3.97, -1.19, -1.2], "O236": [4.7, -0.07, -0.18], "Si160": [-4.71, 0.18, -0.79], "O143": [4.08, 1.29, 2.85], "O264": [2.38, 3.23, 3.33]}}], "hydrogen's_vibrations_in_r²SCAN": {"charge": "0", "stretches_with_only_that_bond's_atoms_moving_per_cm": [{"bond": "Si217–H291", "length_angstrom": 1.465, "with_H": {"harmonic": 2313, "anharmonic_fundamental": 2248}, "with_D": {"harmonic": 1664, "anharmonic_fundamental": 1631}}], "harmonic_modes_of_its_H_with_all_other_atoms_held_per_cm": [810, 820, 859, 866, 2269, 2277], "their_zero_point_energy_eV": {"H": 0.49, "D": 0.347}}, "higher_forms_with_the_passivant": {"charge 0": {"r²SCAN": [{"eV_higher": 0.08, "net_spin_moment_mu_B": 0, "new_bonds_angstrom": {"Si217–H291": 1.46, "Si251–H290": 1.45}}]}}, "run_times": ["r²SCAN relaxation in our DFT code, 37 runs (288 to 290 atoms): 197 to 1,142 s each on 16 vCPUs (AMD EPYC, Intel Xeon, Intel Xeon 6975P-C, Intel Xeon Platinum 8488C).", "search of the defect's forms with the learned potential PET-MAD, 6 runs (288 to 290 atoms): 281 to 592 s each on 16 vCPUs (AMD EPYC, Intel Xeon).", "r²SCAN single point with a search for lower states in our DFT code, 5 runs (288 to 290 atoms): 242 to 1,116 s each on 32 vCPUs (AMD EPYC, AMD EPYC 9755, Intel Xeon).", "r²SCAN rough single points on the proposed forms in our DFT code, 18 runs (288 to 290 atoms): 127 to 813 s each on 16 vCPUs (AMD EPYC, Intel Xeon, Intel Xeon 6975P-C).", "relaxations with a learned potential, and not DFT, 8 runs (288 to 290 atoms): 6 to 20 s each on one shared H100.", "HSE06 relaxation in our DFT code, 4 runs (288 to 290 atoms): 498 to 1,496 s each on 32 vCPUs (AMD EPYC, Intel Xeon).", "HSE06 single point with a search for lower states in our DFT code (289 atoms): 87 s on one H200.", "HSE06 single point with a search for lower states in our DFT code, 5 runs (288 to 290 atoms): 75 to 84 s each on one H100.", "HISS single point with a search for lower states in our DFT code, 3 runs (288 to 290 atoms): 105 to 132 s each on one H100.", "TASK single point with a search for lower states in our DFT code (288 atoms): 34 s on one H100.", "TASK single point with a search for lower states in our DFT code (289 atoms): 222 s on 32 vCPUs (AMD EPYC).", "r²SCAN relaxation in our DFT code, 6 runs (289 to 290 atoms): 21 to 29 s each on one H100.", "HSE06 relaxation in our DFT code, 3 runs (290 atoms): 27 to 49 s each on one H100.", "r²SCAN displacements of hydrogen in our DFT code (290 atoms): 1,508 s on 16 vCPUs (Intel Xeon).", "r²SCAN relaxation in our DFT code, 3 runs (290 atoms): 610 to 1,064 s each on 32 vCPUs (AMD EPYC, Intel Xeon).", "r²SCAN single point with a search for lower states in our DFT code (290 atoms): 27 s on one H100."]}